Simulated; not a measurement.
{"formula": "Zr2SnC", "space_group": "P6_3/mmc", "property": "relaxed structure and ground state", "method": {"name": "LAK", "program": "VASP 6.6.1", "in_general": "The crystal is relaxed with density functional theory in VASP, a plane-wave PAW code, using LAK, a meta-GGA functional, with spin. DFT starts from a learned potential's guess (PET-MAD or PET-OMat) where that lies near the starting structure, and from the starting structure too where the guess goes far. A few collinear magnetic orders are tried wherever a moment survives, and the relaxation keeps the starting symmetry unless such an order lowers it. All this is at 0 K, for perfectly ordered crystals, without zero-point energy, spin–orbit coupling, a Hubbard U or long-range dispersion forces. VASP gives the energies, forces and stresses, and our own optimiser moves the atoms and the cell, with the stress corrected for the finite cutoff."}, "structure": {"cell": {"a": 3.414, "c": 14.797}, "sites": [["Zr", "4f", "1/3", "2/3", 0.5846], ["Sn", "2c", "1/3", "2/3", 0.25], ["C", "2a", 0, 0, 0]], "relaxed_in": "LAK", "starting_structure": "a calculated one from the Materials Project", "before_relaxation": {"space_group": "P6_3/mmc", "cell": {"a": 3.377, "c": 14.655}, "sites": [["Zr", "4f", "1/3", "2/3", 0.5849], ["Sn", "2c", "1/3", "2/3", 0.25], ["C", "2a", 0, 0, 0]]}}, "values": {"volume_Å3_per_atom": 18.67, "density_g_per_cm3": 6.96, "formation_energy_eV_per_atom": -0.75, "band_gap_eV": 0.0, "magnetic_order": "none"}, "notes_on_the_results": {"notes": ["Relaxed Zr₂SnC: space group P6_3/mmc, 8 atoms in the primitive cell, 18.67 Å³ per atom, 6.96 g/cm³", "Neighbours: Zr has 3 C at 2.33 Å, 3 Sn at 3.14 Å and 9 Zr (3 at 3.19 and 6 at 3.41 Å). Sn has 6 Zr at 3.14 Å and 6 Sn at 3.41 Å [anticuboctahedron]. C has 6 Zr at 2.33 Å [CZr₆ octahedron, angles 86 to 94°].", "Formation energy: −0.750 eV per atom, from hcp Zr (space group P6_3/mmc), grey Sn (space group Fd-3m) and graphite (space group P6_3/mmc).", "Magnetism: no moments. No lower state came from starting with parallel spins.", "Band gap (LAK): none, so it is a metal. The density of states at the Fermi level, averaged over about 0.1 eV, is 0.37 per eV per atom."]}, "run_times": {"this_calculation": ["VASP, LAK single point, 4 runs (8 atoms): from 2.7 min (300 k-points, light settings) to 4.1 min (300 k-points, spin-polarised, light settings) on 4 vCPUs (AMD EPYC), summing to 14 min.", "The learned potential PET-OMat, finite-difference Hessian to precondition DFT's relaxation, 2 runs (8 atoms): 8 to 14 s each on 4 vCPUs.", "VASP, LAK relaxation (8 atoms, 162 k-points, 4 steps): 6.8 min on 4 vCPUs (AMD EPYC).", "VASP, LAK relaxation (8 atoms, 432 k-points, 4 steps): 6.6 min on 16 vCPUs (Intel Xeon).", "VASP, LAK single point with band energies (8 atoms, 432 k-points, bands at 90 k-points): 3.3 min on 16 vCPUs (AMD EPYC).", "Together these used 4.0 vCPU-hours."]}}